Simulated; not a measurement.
{"formula": "SrCaZnSbAs", "space_group": "Cmc2_1", "property": "infrared spectrum", "method": {"name": "r²SCAN+rVV10, from the harmonic vibrations at Γ and the Born charges, with the response to a field in r²SCAN", "program": "dft", "known_error": "In our tests of r²SCAN on 200 measured infrared and Raman lines of 41 crystals, half of the frequencies were within 1.6% and nine in ten within 7%, soft ones worst, but no intensity was compared with a measurement."}, "notes": ["By symmetry, the optical modes are 5A2, seen in Raman spectra alone; and 9A1 + 4B1 + 9B2, seen in both Raman and infrared spectra.", "Only a few kinds of bond are examined in naming a mode's motion, so it may also stretch others.", "The lines are at their harmonic, transverse frequencies. Stability away from Γ wasn't calculated. Intensities are areas, averaged over directions and for a mole of the formula as it's written. A relative one has the largest as 100, and is null where symmetry forbids the line. Brackets give the direction of the field that is absorbed. Only the main shares of the kinetic energy are given.", "The values leave out spin–orbit coupling.", "The remaining notes are on the crystal's structure and ground state.", "Without spin–orbit coupling, a narrow gap in r²SCAN+rVV10 of a compound of Sb, Te, Hg or Tl can be too wide as well as too narrow."], "structure": {"cell": {"a": 4.392, "b": 16.537, "c": 7.512}, "sites": [["Sr", "4a", 0, 0.2175, 0], ["Ca", "4a", 0, 0.0285, 0.3551], ["Zn", "4a", 0, 0.4101, 0.1962], ["Sb", "4a", 0, 0.4305, 0.5681], ["As", "4a", 0, 0.1596, 0.609]], "relaxed_in": "r²SCAN+rVV10", "starting_structure": "a calculated one from the Open Quantum Materials Database"}, "values": {"infrared_active_lines": 22, "strongest_line_cm-1": 178, "its_intensity_km_per_mol": 401, "total_intensity_km_per_mol": 1269, "highest_polar_longitudinal_frequency_cm-1": 236, "lines": [{"frequency_cm-1": 53, "symmetry": "A1 (∥ c)", "relative_intensity": 3, "raman_active": true, "kinetic_energy": "Sr 40%, Sb 36%"}, {"frequency_cm-1": 74, "symmetry": "A2", "relative_intensity": null, "raman_active": true, "kinetic_energy": "Sr 38%, As 31%, Zn 21%"}, {"frequency_cm-1": 80, "symmetry": "A1 (∥ c)", "relative_intensity": 0, "raman_active": true, "kinetic_energy": "Sr 34%, Zn 32%, Sb 18%"}, {"frequency_cm-1": 83, "symmetry": "B2 (∥ b)", "relative_intensity": 0, "raman_active": true, "kinetic_energy": "Zn 31%, As 27%, Sb 20%"}, {"frequency_cm-1": 96, "symmetry": "B2 (∥ b)", "relative_intensity": 0, "raman_active": true, "kinetic_energy": "Sr 48%, Zn 30%"}, {"frequency_cm-1": 98, "symmetry": "B1 (∥ a)", "relative_intensity": 0, "raman_active": true, "kinetic_energy": "Sb 47%, Sr 20%, As 17%"}, {"frequency_cm-1": 99, "symmetry": "A1 (∥ c)", "relative_intensity": 2, "raman_active": true, "kinetic_energy": "Zn 31%, Sb 24%, Sr 21%"}, {"frequency_cm-1": 101, "symmetry": "A2", "relative_intensity": null, "raman_active": true, "kinetic_energy": "Sb 35%, Zn 34%, Sr 20%"}, {"frequency_cm-1": 108, "symmetry": "B1 (∥ a)", "relative_intensity": 0, "raman_active": true, "kinetic_energy": "Sr 48%, Zn 42%"}, {"frequency_cm-1": 115, "symmetry": "A1 (∥ c)", "relative_intensity": 6, "raman_active": true, "kinetic_energy": "Zn 32%, Ca 27%, As 23%"}, {"frequency_cm-1": 124, "symmetry": "B2 (∥ b)", "relative_intensity": 6, "raman_active": true, "kinetic_energy": "Zn 38%, As 23%, Sr 16%"}, {"frequency_cm-1": 124, "symmetry": "A2", "relative_intensity": null, "raman_active": true, "kinetic_energy": "Sb 56%, Sr 34%"}, {"frequency_cm-1": 126, "symmetry": "B2 (∥ b)", "relative_intensity": 29, "raman_active": true, "kinetic_energy": "Sb 53%, Sr 35%"}, {"frequency_cm-1": 137, "symmetry": "A1 (∥ c)", "relative_intensity": 5, "raman_active": true, "kinetic_energy": "As 32%, Sb 29%, Zn 20%"}, {"frequency_cm-1": 140, "symmetry": "B2 (∥ b)", "relative_intensity": 2, "raman_active": true, "kinetic_energy": "Sb 66%, As 23%"}, {"frequency_cm-1": 143, "symmetry": "A1 (∥ c)", "relative_intensity": 3, "raman_active": true, "kinetic_energy": "Sr 39%, Sb 36%, Zn 16%"}, {"frequency_cm-1": 161, "symmetry": "B2 (∥ b)", "relative_intensity": 34, "raman_active": true, "kinetic_energy": "As 46%, Sr 42%"}, {"frequency_cm-1": 164, "symmetry": "A1 (∥ c)", "relative_intensity": 30, "raman_active": true, "kinetic_energy": "As 55%, Zn 28%"}, {"frequency_cm-1": 169, "symmetry": "A2", "relative_intensity": null, "raman_active": true, "kinetic_energy": "Ca 53%, As 31%", "motion": "stretches Zn–As"}, {"frequency_cm-1": 171, "symmetry": "B2 (∥ b)", "relative_intensity": 8, "raman_active": true, "kinetic_energy": "Zn 62%, As 24%"}, {"frequency_cm-1": 178, "symmetry": "B1 (∥ a)", "relative_intensity": 100, "raman_active": true, "kinetic_energy": "As 55%, Zn 26%", "motion": "stretches Zn–As"}, {"frequency_cm-1": 184, "symmetry": "A1 (∥ c)", "relative_intensity": 40, "raman_active": true, "kinetic_energy": "Ca 78%, Sb 20%"}, {"frequency_cm-1": 188, "symmetry": "A2", "relative_intensity": null, "raman_active": true, "kinetic_energy": "Ca 44%, As 27%, Zn 26%", "motion": "stretches Zn–As"}, {"frequency_cm-1": 200, "symmetry": "B1 (∥ a)", "relative_intensity": 16, "raman_active": true, "kinetic_energy": "Ca 72%, Sb 16%"}, {"frequency_cm-1": 202, "symmetry": "B2 (∥ b)", "relative_intensity": 17, "raman_active": true, "kinetic_energy": "Ca 69%, As 23%"}, {"frequency_cm-1": 210, "symmetry": "A1 (∥ c)", "relative_intensity": 13, "raman_active": true, "kinetic_energy": "Ca 49%, As 36%"}, {"frequency_cm-1": 235, "symmetry": "B2 (∥ b)", "relative_intensity": 0, "raman_active": true, "kinetic_energy": "Ca 91%"}]}, "ground_state": {"method": "r²SCAN+rVV10", "program": "dft", "energy_above_hull_meV_per_atom": 21, "magnetic_order": "none"}, "notes_on_the_results": {"notes": ["The Born charges, as means over directions and each element's atoms, are 2.46 for Sr, 1.95 for Ca, 1.72 for Zn, −2.98 for Sb and −3.15 for As. A line's dipole needn't follow from the mean Born charges, since their principal values run from 1.70 to 3.56 for Sr, from 1.18 to 2.45 for Ca and from 1.29 to 2.12 for Zn."]}, "run_times": {"this_property": ["r²SCAN+rVV10 finite-difference Γ-point phonons with their ground state (10 atoms, 160 k-points): 3.4 min on 16 vCPUs (Intel Xeon).", "r²SCAN DFPT permittivity and Born charges with their ground state (10 atoms, 160 k-points, further k-points of its own for the field's response): 66 s on 16 vCPUs (AMD EPYC).", "Together these used 72 vCPU-minutes."]}}